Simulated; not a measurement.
{"formula": "LiScF4", "space_group": "I4_1/a", "property": "elastic stiffness", "method": {"name": "r²SCAN, from the stresses under strains of about 1% with the atoms relaxed, at 0 K", "program": "dft", "known_error": "In our tests of r²SCAN on semiconductors and insulators without moments, the bulk modulus was typically 6% from the measured one (167 crystals), and the shear modulus 4%, mostly too high (57)."}, "notes": ["The constants are the independent ones, in Voigt's notation, with x along a and y in the plane of a and b.", "The first three moduli are a polycrystal's, as Hill's means of Reuss's and Voigt's bounds, and they give the sound speeds and the Debye temperature. The hydrostatic bulk modulus is a single crystal's, in the limit of zero pressure. The minimum conductivity is Cahill's estimate of what vibrations alone would carry in the same solid fully disordered, at high temperature, and isn't the crystal's.", "An elastically stable crystal can still have unstable vibrations.", "The remaining notes are on the crystal's structure and ground state.", "The measured crystal that matches it was made under high pressure, and may be only metastable at normal pressure.", "The gap of a halide in r²SCAN is typically 25 to 35% too narrow, by our tests."], "caution": "Some of these results are doubtful; see the notes after them.", "structure": {"origin_choice": 2, "cell": {"a": 4.971, "c": 10.05}, "sites": [["Li", "4a", 0, 0.25, 0.125], ["Sc", "4b", 0, 0.25, 0.625], ["F", "16f", 0.1761, 0.0379, 0.7949]], "relaxed_in": "r²SCAN", "starting_structure": "a measured one from the Crystallography Open Database"}, "values": {"bulk_modulus_GPa": 101, "shear_modulus_GPa": 33.9, "young_modulus_GPa": 91.5, "poisson_ratio": 0.35, "elastically_stable": true, "elastic_constants_GPa": {"C11": 163, "C12": 63.5, "C13": 67.8, "C33": 184, "C44": 38.2, "C66": 16.3, "C16": 13.2}, "density_g_per_cm3": 3.42, "hydrostatic_bulk_modulus_GPa": 100, "bulk_modulus_bounds_GPa": [100, 101], "shear_modulus_bounds_GPa": [28.6, 39.2], "universal_anisotropy_index": 1.9, "bulk_over_shear_modulus": 2.97, "young_moduli_along_x_y_z_GPa": [108, 108, 143], "linear_compressibilities_along_x_y_z_per_TPa": [3.58, 3.58, 2.8], "longitudinal_sound_speed_km_per_s": 6.53, "transverse_sound_speed_km_per_s": 3.15, "mean_sound_speed_km_per_s": 3.54, "debye_temperature_K": 484, "minimum_lattice_thermal_conductivity_W_per_m_K": 1.5}, "ground_state": {"method": "r²SCAN", "program": "dft", "energy_above_hull_meV_per_atom": 0, "magnetic_order": "none"}, "notes_on_the_results": {"notes": ["The crystal is so anisotropic that its polycrystal's shear modulus, and what follows from that, is only a rough guide."]}, "run_times": {"this_property": ["r²SCAN relaxation in a fixed cell for the elastic constants, 4 runs (12 atoms, 128 k-points, 4 steps): 7 to 10 s each on 16 vCPUs (AMD EPYC), summing to 34 s.", "r²SCAN relaxation in a fixed cell for the elastic constants (12 atoms, 128 k-points, 1 step): 9 s on 4 vCPUs (AMD EPYC).", "Together these used 9.7 vCPU-minutes."]}}